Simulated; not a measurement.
{"material": "amorphous Be₂P₂O₇ on 4H-SiC", "family": "amorphous insulators on GaN and silicon carbide", "design": {"channel": "4H-SiC", "host": "P", "guest": "Be", "share": 0.5, "nitrogen": 0}, "what": "one cell of amorphous Be₂P₂O₇", "formula": "Be22O77P22", "method": "Quenched from the melt with the learned potential PET-MAD, which also gave the vibrations, and relaxed with its cell in r²SCAN (our DFT code). The gap with vibrations is from one snapshot, so its difference from the gap at rest is noisy. A gap is at Γ. It passes over one filled level for every 20 anions, and up to as many empty ones that are spread over fewer than ten atoms. The optical permittivity is from r²SCAN in VASP.", "check_against_measurements": {"summary": "Barriers for holes were compared with 18 photoemission values from three groups, mostly of simple oxides on GaN. A change of insulator within one group's values was 0.63 eV off, against 1.03 eV for predicting no change, but among the metal oxides alone it was hardly better than predicting no change. Barriers for electrons failed the same check (1.6 eV off, no better than no change), and oxynitrides, the interface's own dipole and the other properties are unchecked.", "properties": {"barrier for holes": {"bar": "missed, with an error in a change of 0.63 eV, where 0.5 was allowed and predicting no change gives 1.03", "least_change_taken_as_resolved": "0.65 eV"}}, "failed": {"barrier for electrons": "an error in a change of 1.63 eV, against a bar of 0.50 and 1.60 for predicting no change"}}, "known_limit": "Against 12 measured cases on GaN and SiC, ten of this method's conduction edges were within about 0.8 eV, as often high as low. MgO's was about 3 eV too low, and that of an oxide of Al and Ti 1.5 eV too high. So a change in the barrier for electrons between insulators was no better than predicting none.", "caveats": ["By our own rule, a cell is partly crystallised if its cations' strongest Bragg peak is over half a perfect crystal's. Glassy ones have 0.15 to 0.4 of it, and some lie between.", "The hybrid's gaps of these glasses can miss those of real films by about 2 eV either way. Silica's is 9.9 eV against a measured 8.9 (Afanas'ev and Stesmans, 2000), and MgO's barriers on GaN are 2.3 eV for holes and 0.1 for electrons, against a measured 1.2 and 2.8 (Supardan and colleagues, 2019)."], "quench_ps": 14.7, "partly_crystallised": false, "density_g_cm3": 2.139, "optical_permittivity_zz": 2.178, "gap_ev": {"r2scan": 5.777, "hse06": 6.873, "dielectric_dependent_pbe0": 9.805, "dielectric_dependent_pbe0_with_vibrations": 9.069}, "cations": {"Be": {"anions_around": 3.455, "median_bond_angstrom": 1.586}, "P": {"anions_around": 4.0, "median_bond_angstrom": 1.52}}, "largest_force_left_ev_angstrom": 0.011, "structure_from_learned_potential": {"lattice_angstrom": [[11.881, 0.0, 0.0], [0.0, 11.881, 0.0], [0.0, 0.0, 11.881]], "sites_fractional": [["O", 0.6141, 0.2388, 0.6384], ["O", 0.7192, 0.2865, 0.4426], ["O", 0.7007, 0.8728, 0.5619], ["O", 0.4062, 0.5493, 0.8774], ["O", 0.9183, 0.8384, 0.1319], ["O", 0.3284, 0.6955, 0.2583], ["O", 0.0847, 0.002, 0.8925], ["P", 0.9265, 0.8141, 0.4305], ["O", 0.7184, 0.7991, 0.1686], ["O", 0.7002, 0.1696, 0.0439], ["O", 0.6752, 0.1691, 0.2694], ["O", 0.789, 0.0036, 0.1638], ["O", 0.514, 0.8287, 0.1819], ["O", 0.3039, 0.4325, 0.7391], ["Be", 0.1484, 0.1746, 0.66], ["O", 0.6067, 0.6214, 0.532], ["P", 0.3566, 0.0825, 0.7182], ["Be", 0.1597, 0.9011, 0.4316], ["O", 0.1405, 0.3017, 0.697], ["P", 0.9117, 0.0995, 0.6598], ["O", 0.6666, 0.5833, 0.7295], ["P", 0.335, 0.659, 0.9108], ["P", 0.3179, 0.7149, 0.3842], ["Be", 0.1108, 0.1293, 0.4786], ["P", 0.6722, 0.2353, 0.9429], ["O", 0.9801, 0.515, 0.1772], ["Be", 0.6882, 0.1321, 0.6165], ["O", 0.3892, 0.1913, 0.1849], ["O", 0.0569, 0.2114, 0.3832], ["Be", 0.2788, 0.6306, 0.159], ["Be", 0.9795, 0.6714, 0.6275], ["Be", 0.1857, 0.3233, 0.5742], ["O", 0.1192, 0.964, 0.1045], ["O", 0.7606, 0.8501, 0.7681], ["P", 0.1214, 0.2696, 0.9947], ["O", 0.9227, 0.1072, 0.7856], ["Be", 0.6959, 0.3127, 0.5713], ["O", 0.4314, 0.7045, 0.4412], ["O", 0.4613, 0.5547, 0.6709], ["O", 0.8224, 0.1777, 0.6149], ["P", 0.1416, 0.5437, 0.4712], ["O", 0.0861, 0.3552, 0.0791], ["Be", 0.968, 0.3933, 0.1294], ["O", 0.2117, 0.3103, 0.9147], ["O", 0.7904, 0.2654, 0.876], ["Be", 0.2167, 0.3434, 0.7881], ["O", 0.51, 0.3871, 0.785], ["O", 0.0971, 0.7897, 0.943], ["O", 0.5821, 0.1988, 0.8655], ["P", 0.6231, 0.8048, 0.2588], ["Be", 0.2906, 0.0877, 0.4984], ["O", 0.365, 0.1223, 0.3909], ["Be", 0.5098, 0.7985, 0.8098], ["Be", 0.6868, 0.0937, 0.1588], ["O", 0.6367, 0.8954, 0.3443], ["O", 0.0128, 0.1152, 0.2011], ["O", 0.3168, 0.6531, 0.0346], ["O", 0.0699, 0.5398, 0.3599], ["P", 0.1305, 0.0794, 0.1531], ["O", 0.1922, 0.8557, 0.7663], ["O", 0.8734, 0.9734, 0.6364], ["Be", 0.0093, 0.1046, 0.8765], ["P", 0.9663, 0.2056, 0.2962], ["O", 0.8031, 0.4757, 0.8341], ["O", 0.1766, 0.1655, 0.0656], ["O", 0.8744, 0.5856, 0.6725], ["O", 0.609, 0.6883, 0.3076], ["P", 0.3502, 0.11, 0.2674], ["Be", 0.4666, 0.9573, 0.9096], ["O", 0.9223, 0.7599, 0.5469], ["O", 0.1957, 0.5355, 0.1877], ["O", 0.077, 0.5996, 0.5619], ["O", 0.4028, 0.7574, 0.8714], ["O", 0.1816, 0.4268, 0.498], ["P", 0.7801, 0.5134, 0.7046], ["O", 0.8941, 0.7303, 0.3356], ["O", 0.5416, 0.745, 0.6968], ["Be", 0.1691, 0.9792, 0.798], ["O", 0.2225, 0.6556, 0.8415], ["P", 0.7301, 0.1741, 0.3825], ["O", 0.0391, 0.7086, 0.7504], ["O", 0.403, 0.2004, 0.7351], ["P", 0.8036, 0.8899, 0.1108], ["O", 0.7748, 0.8877, 0.9868], ["O", 0.0738, 0.6991, 0.2124], ["O", 0.751, 0.4174, 0.6307], ["P", 0.0799, 0.5724, 0.2282], ["O", 0.8501, 0.9165, 0.4162], ["P", 0.7947, 0.3875, 0.9301], ["O", 0.2512, 0.6108, 0.4386], ["O", 0.5719, 0.8864, 0.8782], ["Be", 0.7011, 0.8805, 0.8811], ["O", 0.6795, 0.0306, 0.6983], ["P", 0.4195, 0.4712, 0.7685], ["O", 0.9308, 0.3061, 0.2301], ["O", 0.8634, 0.1496, 0.3559], ["O", 0.414, 0.9443, 0.03], ["O", 0.3921, 0.9825, 0.237], ["O", 0.576, 0.024, 0.135], ["O", 0.8777, 0.4091, 0.0185], ["O", 0.2634, 0.8231, 0.4152], ["O", 0.0287, 0.1167, 0.6052], ["Be", 0.7236, 0.937, 0.4439], ["Be", 0.9603, 0.7606, 0.2288], ["P", 0.5698, 0.6314, 0.6518], ["Be", 0.552, 0.6716, 0.4233], ["O", 0.3691, 0.0392, 0.5998], ["Be", 0.5295, 0.2513, 0.742], ["O", 0.3968, 0.002, 0.8104], ["O", 0.047, 0.8514, 0.4023], ["P", 0.7478, 0.9264, 0.6665], ["O", 0.6687, 0.3722, 0.9749], ["O", 0.6972, 0.0789, 0.4652], ["O", 0.2138, 0.0829, 0.2513], ["P", 0.1287, 0.7582, 0.822], ["Be", 0.0894, 0.9127, 0.9859], ["O", 0.2211, 0.0872, 0.7404], ["O", 0.0212, 0.2165, 0.9369], ["P", 0.4758, 0.9512, 0.1405], ["O", 0.2111, 0.1997, 0.541], ["O", 0.1788, 0.0198, 0.4656]]}, "structure_after_r2scan": {"lattice_angstrom": [[11.757, 0.117, 0.199], [0.117, 11.994, 0.274], [0.199, 0.274, 11.637]], "sites_fractional": [["O", 0.609, 0.2329, 0.6366], ["O", 0.7216, 0.2835, 0.4418], ["O", 0.7086, 0.8692, 0.5596], ["O", 0.3915, 0.5413, 0.8755], ["O", 0.9345, 0.8635, 0.1064], ["O", 0.3196, 0.7019, 0.2558], ["O", 0.0605, 0.9959, 0.906], ["P", 0.9407, 0.8291, 0.4153], ["O", 0.7373, 0.813, 0.161], ["O", 0.6993, 0.1935, 0.0548], ["O", 0.6616, 0.1679, 0.2736], ["O", 0.795, 0.0184, 0.1577], ["O", 0.5282, 0.8316, 0.1872], ["O", 0.2975, 0.4378, 0.7256], ["Be", 0.1442, 0.1739, 0.6693], ["O", 0.618, 0.6223, 0.5306], ["P", 0.3536, 0.0813, 0.7293], ["Be", 0.1671, 0.9002, 0.4304], ["O", 0.1353, 0.3017, 0.6953], ["P", 0.9028, 0.1061, 0.6686], ["O", 0.6665, 0.5673, 0.731], ["P", 0.3263, 0.6548, 0.9076], ["P", 0.3208, 0.7079, 0.3855], ["Be", 0.1077, 0.1185, 0.4892], ["P", 0.6759, 0.2523, 0.9445], ["O", 0.9837, 0.5026, 0.1921], ["Be", 0.637, 0.115, 0.601], ["O", 0.3909, 0.1889, 0.1749], ["O", 0.0474, 0.1933, 0.3896], ["Be", 0.2763, 0.6297, 0.1625], ["Be", 0.985, 0.6746, 0.6243], ["Be", 0.1751, 0.3184, 0.5668], ["O", 0.1304, 0.9535, 0.1098], ["O", 0.7609, 0.8502, 0.7688], ["P", 0.1217, 0.2628, 0.9899], ["O", 0.898, 0.1028, 0.7981], ["Be", 0.7255, 0.2869, 0.5861], ["O", 0.4402, 0.6956, 0.4286], ["O", 0.4604, 0.5622, 0.669], ["O", 0.8306, 0.1957, 0.6137], ["P", 0.1431, 0.5442, 0.4736], ["O", 0.0868, 0.3445, 0.0777], ["Be", 0.9708, 0.3883, 0.1346], ["O", 0.214, 0.3074, 0.908], ["O", 0.8002, 0.278, 0.8801], ["Be", 0.2142, 0.3454, 0.7797], ["O", 0.5011, 0.3853, 0.78], ["O", 0.0776, 0.7827, 0.9489], ["O", 0.591, 0.2103, 0.8683], ["P", 0.6412, 0.8108, 0.2583], ["Be", 0.2899, 0.0872, 0.5041], ["O", 0.362, 0.1288, 0.391], ["Be", 0.5116, 0.7916, 0.8111], ["Be", 0.6823, 0.1028, 0.1582], ["O", 0.6498, 0.9012, 0.3405], ["O", 0.0157, 0.1059, 0.2025], ["O", 0.3114, 0.6492, 0.0348], ["O", 0.0659, 0.5708, 0.3678], ["P", 0.1359, 0.0678, 0.1529], ["O", 0.1784, 0.8597, 0.7713], ["O", 0.8626, 0.9869, 0.6338], ["Be", 0.9902, 0.1024, 0.8863], ["P", 0.9632, 0.192, 0.2968], ["O", 0.8263, 0.484, 0.8299], ["O", 0.1782, 0.1548, 0.0578], ["O", 0.8695, 0.5906, 0.6484], ["O", 0.6358, 0.6934, 0.3081], ["P", 0.3528, 0.1106, 0.2665], ["Be", 0.4619, 0.9441, 0.9173], ["O", 0.949, 0.7698, 0.5329], ["O", 0.1988, 0.5311, 0.1992], ["O", 0.089, 0.5955, 0.5757], ["O", 0.3973, 0.7497, 0.8616], ["O", 0.1677, 0.4208, 0.4847], ["P", 0.788, 0.509, 0.6976], ["O", 0.9011, 0.7533, 0.3205], ["O", 0.5545, 0.7413, 0.6989], ["Be", 0.1535, 0.9784, 0.8118], ["O", 0.2121, 0.6572, 0.8427], ["P", 0.7238, 0.1749, 0.3829], ["O", 0.0285, 0.7124, 0.7515], ["O", 0.4004, 0.1959, 0.748], ["P", 0.8112, 0.9115, 0.0982], ["O", 0.7768, 0.9163, 0.9751], ["O", 0.0693, 0.6927, 0.1847], ["O", 0.7646, 0.4054, 0.6394], ["P", 0.0787, 0.5713, 0.2291], ["O", 0.8601, 0.9297, 0.4132], ["P", 0.8035, 0.398, 0.9313], ["O", 0.2625, 0.5971, 0.4411], ["O", 0.5689, 0.8721, 0.8871], ["Be", 0.6981, 0.8825, 0.8811], ["O", 0.6581, 0.0212, 0.6931], ["P", 0.4117, 0.4719, 0.7624], ["O", 0.9295, 0.296, 0.2316], ["O", 0.8537, 0.1376, 0.3503], ["O", 0.4108, 0.9403, 0.0421], ["O", 0.4073, 0.9853, 0.251], ["O", 0.5816, 0.0257, 0.1211], ["O", 0.8787, 0.4156, 0.026], ["O", 0.2629, 0.8088, 0.4321], ["O", 0.0282, 0.1114, 0.6235], ["Be", 0.7306, 0.9381, 0.4416], ["Be", 0.9721, 0.7748, 0.2098], ["P", 0.5762, 0.6289, 0.6526], ["Be", 0.5643, 0.6663, 0.4184], ["O", 0.3722, 0.0463, 0.607], ["Be", 0.5265, 0.2519, 0.7449], ["O", 0.3948, 0.9938, 0.8179], ["O", 0.0587, 0.8691, 0.37], ["P", 0.7429, 0.927, 0.6643], ["O", 0.6708, 0.3893, 0.9664], ["O", 0.6864, 0.0787, 0.4719], ["O", 0.2188, 0.0754, 0.2514], ["P", 0.1147, 0.7594, 0.826], ["Be", 0.056, 0.9003, 0.0056], ["O", 0.2168, 0.0861, 0.7543], ["O", 0.0213, 0.2156, 0.931], ["P", 0.4828, 0.9525, 0.1446], ["O", 0.2048, 0.195, 0.5424], ["O", 0.1827, 0.0119, 0.4779]]}, "run_times": ["r²SCAN and HSE06 on the channel's crystal in our DFT code (8 atoms): 8 s on 16 vCPUs (Intel Xeon).", "melt, quench and vibrations of the glass with PET-MAD, 6 runs (121 atoms): 2,097 to 3,179 s each on 4 vCPUs (AMD EPYC).", "r²SCAN relaxation of the glass in our DFT code, 6 runs (121 atoms): 246 to 462 s each on 16 vCPUs (Intel Xeon).", "levels of the glass in our DFT code, once with HSE06 and twice with dielectric-dependent PBE0, 6 runs (121 atoms): 298 to 713 s each on 16 vCPUs (Intel Xeon).", "melt and quench of the insulator on the channel with PET-MAD, 10 runs (290 atoms): 1,028 to 1,959 s each on 16 vCPUs (AMD EPYC, Intel Xeon).", "r²SCAN relaxation of the stack in our DFT code, 10 runs (386 atoms): 204 to 654 s each on 16 vCPUs (Intel Xeon)."]}